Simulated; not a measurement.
{"formula": "AlF3", "space_group": "Pm-3m", "property": "band gap under pressure", "method": {"name": "r²SCAN, from cells of slightly less and more volume with the shape and atoms relaxed, at 0 K", "program": "dft", "known_error": "In our tests of r²SCAN on nine mostly stiff crystals without moments, the gap's dE/d ln V was on average 1.0 eV from the measured one and its dE/dP 7 meV per GPa, though a soft crystal's error per GPa can be many times that."}, "notes": ["The remaining notes are on the crystal's structure and ground state.", "A real form can lie above another if it is made at high pressure or temperature. DFT can also misrank two forms, as r²SCAN puts rutile above anatase, and hcp Co above bcc.", "The gap of a halide in r²SCAN is typically 25 to 35% too narrow, by our tests."], "structure": {"cell": {"a": 3.596}, "sites": [["Al", "1a", 0, 0, 0], ["F", "3d", 0.5, 0, 0]], "relaxed_in": "r²SCAN", "starting_structure": "a calculated one from the Materials Project"}, "values": {"gap_slope_with_pressure_meV_per_GPa": 53.7, "gap_slope_with_log_volume_eV": -7.33, "least_direct_gap_slope_with_log_volume_eV": -8.25, "hydrostatic_bulk_modulus_GPa": 136}, "measured": ["Measured on AlF3 (R-3c): bulk modulus 53.06 GPa (powder, 295 K, diamond-anvil X-ray diffraction)."], "ground_state": {"method": "r²SCAN", "program": "dft", "energy_above_hull_meV_per_atom": 10, "band_gap_eV": 8.66, "magnetic_order": "none"}, "notes_on_the_results": {"notes": ["With 2% less and more volume (steps of 0.02 in ln V), and the shape and atoms relaxed, the pressure changes by +2.84 and −2.62 GPa, which is a bulk modulus of 136 GPa.", "The r²SCAN gap changes by +142 meV when squeezed and by −151 meV when stretched, so dE/d ln V is −7.33 eV and dE/dP is 53.7 meV per GPa.", "The least direct gap changes by +161 meV when squeezed and by −169 meV when stretched, so its dE/d ln V is −8.25 eV and its dE/dP is 60.5 meV per GPa.", "The remaining notes are on the crystal's structure and ground state.", "The crystal lies 10 meV per atom above another structure of this formula, a measured one (COD 1000467) in space group R-3c."]}, "run_times": {"this_property": ["r²SCAN relaxation in a fixed cell, 3 runs (4 atoms, 864 k-points, 1 step): 4 to 5 s each on 4 vCPUs, summing to 13 s.", "r²SCAN single point with band energies, 3 runs (4 atoms, 256 k-points, bands at 36 k-points): 3 to 5 s each on 4 vCPUs (AMD EPYC), summing to 13 s.", "Together these used 1.7 vCPU-minutes."]}}